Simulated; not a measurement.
{"formula": "CaCo6Sb4", "space_group": "P-6m2", "property": "Mössbauer parameters", "of": {"nucleus": "121Sb"}, "method": {"name": "r²SCAN", "program": "dft", "known_error": "In our tests its isomer shifts missed 16 measured ones by 0.5 mm/s on average, and its quadrupole couplings missed 83 measured ones of various elements, three of them Sb's, by 10% in the median."}, "notes": ["The parameters are for atoms at rest. Velocities are for the γ ray of 37.13 keV. The coupling is eQVzz, for the ground level's tabulated quadrupole moment Q of −543 mb (Stone, IAEA, INDC(NDS)-0833, 2021). A site's number counts its element's sites in the structure's order.", "The hyperfine field rests on the calculated magnetic order, leaves out its orbital and dipolar parts, and isn't given as a value. At Sb in Pd₂MnSb it was 15% too large (Phys. Rev. C 13, OSTI 7362589).", "The isomer shift is against InSb, from the density at the nucleus by a straight line that is fitted to the measured shifts of 16 sites. In our tests that line put InSb itself at +0.47 mm/s, and not at zero. How well it ranks similar crystals hasn't been tested.", "Spin–orbit coupling is left out, which can move the gradients at and beside Sb. In our tests it moved some heavy elements' by next to nothing, and Bi's in Bi₂Se₃ by over half.", "The gradients are those of the magnetic state, whose order, uneven filling of the orbitals or slight distortion can give a site a gradient or an asymmetry that the structure's symmetry forbids.", "The remaining notes are on the crystal's structure and ground state.", "r²SCAN puts the magnetic metals Cr, Fe and Co too low in energy beside many of their compounds, so one that has been made can seem unstable, most of all where that element is among its competing phases.", "r²SCAN can give a metal moments that are too large, or that the real one lacks, and can choose the wrong order."], "caution": "The crystal's structure or ground state is in some doubt; see the notes after the results.", "structure": {"cell": {"a": 7.189, "c": 4.038}, "sites": [["Ca", "1a", 0, 0, 0], ["Co", "3j", 0.5449, 0.4551, 0], ["Co", "3k", 0.2121, 0.7879, 0.5], ["Sb", "1c", "1/3", "2/3", 0], ["Sb", "3k", 0.8162, 0.1838, 0.5]], "relaxed_in": "r²SCAN", "starting_structure": "a calculated one from the Alexandria database"}, "values": {"sites": {"Sb1": {"isomer_shift_mm_per_s": 3.22, "quadrupole_coupling_mm_per_s": 3.3, "Vzz_1e21_V_per_m2": -7.54, "asymmetry": 0, "Vzz_axis": "along c", "contact_hyperfine_field_T": null}, "Sb2": {"isomer_shift_mm_per_s": 1.56, "quadrupole_coupling_mm_per_s": -4.85, "Vzz_1e21_V_per_m2": 11.1, "asymmetry": 0.62, "Vzz_axis": "at right angles to c", "contact_hyperfine_field_T": null}}, "mean_isomer_shift_mm_per_s": 1.97}, "ground_state": {"method": "r²SCAN", "program": "dft", "energy_above_hull_meV_per_atom": 241, "magnetic_order": "ferromagnetic", "kind_of_order_is_decided_in_this_method": false}, "notes_on_the_results": {"notes": ["At Sb1 the calculation gives a contact hyperfine field of +15.9 T, counted as positive along the crystal's net spin moment.", "At Sb2 the calculation gives a contact hyperfine field of +20.3 T, counted as positive along the crystal's net spin moment.", "By Löwdin's projections, Sb1's valence shell holds 1.57 s and 3.83 p electrons, of which the p orbital along the axis of Vzz holds 1.28 electrons, and the two across it 1.27 each on average; Sb2's valence shell holds 1.59 s and 3.70 p electrons, of which the p orbital along the axis of Vzz holds 1.15 electrons, and the two across it 1.28 each on average. These counts move charge from anions to cations, so they compare only between sites with like neighbours, and to about 0.03 electron. In our tests an imbalance of under 0.2 electron followed the gradient poorly. In a few test crystals an s electron was worth about −19 mm/s of shift, and a p electron +1.", "The remaining notes are on the crystal's structure and ground state.", "The magnetic order is undecided, since the lowest states are too close to rank with confidence."]}, "run_times": {"this_property": ["r²SCAN single point with electric field gradients, 2 runs (11 atoms, spin-polarised): 88 s (588 k-points) and 2.5 min (1,296 k-points) on 16 vCPUs (Intel Xeon).", "r²SCAN single point (11 atoms, 576 k-points, spin-polarised): 79 s on 16 vCPUs (Intel Xeon).", "Together these used 85 vCPU-minutes."]}}